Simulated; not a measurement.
{"formula": "Na2CrHf2S6", "space_group": "C2/m", "property": "band gap", "method": {"name": "HSE06, without phonons or spin–orbit coupling, but for the values that name the coupling", "program": "dft", "known_error": "In our tests on 44 magnetic insulators of 3d metals, HSE06 missed the measured gap, mostly an edge of absorption, by 0.7 eV on average, and was usually too wide."}, "notes": ["Whether the gap is direct is judged in the zone of the magnetic cell, which is twice as large as the crystal's primitive cell and folds its bands.", "HSE06 can open a false gap in a magnetic chalcogenide, pnictide or intermetallic compound of V, Cr, Fe, Co or Ni that is really a metal, or make a real gap far too wide: in one of our tests three times the measured one.", "That is with the moments along c, and is only an estimate, since a magnet's band edges may be other states in the two methods.", "The remaining notes are on the crystal's structure and ground state.", "r²SCAN can choose the wrong magnetic order, or give one to a crystal that really has none.", "r²SCAN puts the magnetic metals Cr, Fe and Co too low in energy beside many of their compounds, so this crystal's energy above the hull may be too high."], "values": {"band_gap_eV": 1.41, "gap_type": "direct", "least_direct_gap_eV": 1.41, "band_gap_with_spin_orbit_eV": 1.41}, "structure": {"cell": {"a": 6.323, "b": 11.081, "c": 7.015, "beta": 106.89}, "sites": [["Na", "4g", 0, 0.1627, 0], ["Cr", "2c", 0, 0, 0.5], ["Hf", "4h", 0, 0.3302, 0.5], ["S", "4i", 0.2583, 0, 0.2959], ["S", "8j", 0.2438, 0.17, 0.7168]], "relaxed_in": "r²SCAN", "starting_structure": "a calculated one from the Alexandria database"}, "ground_state": {"method": "r²SCAN", "program": "dft", "energy_above_hull_meV_per_atom": 7, "band_gap_eV": 0.38, "band_gap_with_spin_orbit_eV": 0.38, "magnetic_order": "antiferromagnetic"}, "notes_on_the_results": {"notes": ["Spin–orbit coupling doesn't change the gap in r²SCAN on this structure, and so is taken not to change HSE06's."]}, "run_times": {"this_property": ["HSE06 single point with band energies (22 atoms, 18 k-points, bands at 7 k-points, spin-polarised): 73 s on 16 vCPUs (Intel Xeon)."]}}